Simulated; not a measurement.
{"formula": "Ba3Np2O7", "space_group": "I4/mmm", "property": "refractive index and optical absorption", "method": {"name": "r²SCAN by independent particles, moved to HSE06's gap, without excitons, local fields, phonons or spin–orbit coupling", "program": "dft", "known_error": "We have no test on magnets, and in our tests on 54 other crystals with direct gaps over 1.2 eV, it missed the refractive index measured below the gap by 3% on average."}, "notes": ["Spin–orbit coupling, which is left out, splits a partly filled f shell, and may change the gap and this spectrum markedly.", "The onsets share the error of HSE06's gap. We have no test on such magnets, and in our tests on four magnetic dioxides of actinides HSE06 missed the measured gap by 0.3 eV on average.", "The remaining notes are on the crystal's structure and ground state.", "A partly filled 5f shell has several states in r²SCAN, and a calculation can end in one that is up to 0.1 eV per atom above the lowest, with another gap and another ranking of the magnetic orders.", "The ground state's moments on neptunium are the spins alone, without the orbital moments that spin–orbit coupling brings. The real moments on neptunium, and their order, may be quite different, or they may vanish.", "r²SCAN puts the filled 5f levels of neptunium too high and the empty ones too low, so the real gap may be much wider than r²SCAN's, as it was by 1.5 to 2 eV in our tests of three dioxides.", "With spin–orbit coupling a gap in r²SCAN is usually too narrow, so it needn't be nearer the real one than the gap without.", "r²SCAN can choose the wrong magnetic order, or give one to a crystal that really has none."], "caution": "Some of these results are doubtful; see the notes after them.", "values": {"refractive_index_at_long_wavelengths": 2.01, "electronic_permittivity": 4.05, "refractive_index_at_589_nm": 2.07, "refractive_index_at_589_nm_by_polarisation": {"across c": 2.06, "along c": 2.09}, "birefringence_at_long_wavelengths": 0.04, "birefringence_at_589_nm": 0.047, "abbe_number": 21, "onset_of_direct_absorption_at_1_per_μm_eV": 3.26, "onset_above_band_gap_eV": 0.29, "onset_of_direct_absorption_at_10_per_μm_eV": 3.51, "direct_absorption_at_589_nm_per_μm": 0, "efficiency_of_an_ideal_solar_cell_0.5_μm_thick_by_direct_absorption_percent": 2.6}, "structure": {"cell": {"a": 4.441, "c": 22.263}, "sites": [["Ba", "2a", 0, 0, 0], ["Ba", "4e", 0, 0, 0.1871], ["Np", "4e", 0, 0, 0.4001], ["O", "2b", 0, 0, 0.5], ["O", "4e", 0, 0, 0.3002], ["O", "8g", 0, 0.5, 0.098]], "relaxed_in": "r²SCAN", "starting_structure": "a calculated one from the Alexandria database"}, "ground_state": {"method": "r²SCAN", "program": "dft", "energy_above_hull_meV_per_atom": 24, "magnetic_order": "antiferromagnetic", "kind_of_order_is_decided_in_this_method": false}, "notes_on_the_results": {"notes": ["Every transition is moved up by 1.58 eV, which makes the least direct gap 3.00 eV, as in HSE06. The band gap in HSE06 is 2.96 eV, and without phonons nothing is absorbed between the two.", "The transition across r²SCAN's least direct gap is forbidden or nearly so: its Kane energy 2|p|²/m is under 0.01 eV. No transition at that point up to 3.0 eV higher has a mean Kane energy of 1 eV.", "Some polarisation reaches 1 per μm at 3.20 eV, and at 3.37 eV all of them do, a spread of 0.17 eV. By axis, it is first reached at 3.33 eV across c and 3.20 eV along c.", "Up to 10 eV, the mean ε₂, smoothed by 0.1 eV, has peaks of 1.1 at 3.6 eV, 1.2 at 4.2 eV and 6.3 at 8.8 eV.", "Sunlight (AM1.5G) offers 2.1 mA/cm² above the band gap of 2.96 eV, of which a film 500 nm thick on a mirror, with no reflection at its front, absorbs 1.1. With only the radiative loss of a perfect absorber with that gap, a film's efficiency would be 2.6%. That is as uncertain as the absorption near the edge.", "The shift exceeds the gap that it corrects, so the strength of the absorption near the edge is uncertain. Where that absorption is strong, the index is uncertain too, even at long wavelengths. In a magnet one shift for all transitions is crude, and those within an ion's own shell, which colour many such crystals, are missing. Its magnetic order, with its orbitals, has less symmetry than the given structure, and so adds to any difference between polarisations. Domains, or warmth, would average that part out. With Np, spin–orbit coupling could lower the edge by anything from almost nothing to about 1.2 eV, and no value from this spectrum is corrected for that. If p, d or f levels of Np form a band edge, spin–orbit coupling mixes them, which can brighten a weak or forbidden transition, though not one that parity forbids, and can shrink the spread between polarisations. r²SCAN misplaces the f levels of Np, so the transitions from or to them are unreliable.", "The order of its spins splits polarisations that the given structure makes alike, so the spread of the onsets is unsure, and the birefringence may owe something to that order.", "The remaining notes are on the crystal's structure and ground state.", "The magnetic order is undecided, since the states that were compared may fill their orbitals differently."]}, "run_times": {"this_property": ["HSE06 single point with band energies (24 atoms, 25 k-points, bands at 8 k-points, spin-polarised): 40 min on 16 vCPUs (AMD EPYC).", "HSE06 single point with band energies (24 atoms, 25 k-points, bands at 8 k-points, spin-polarised): 5.7 min on 32 vCPUs (AMD EPYC).", "PBEsol+U single point, 2 runs (24 atoms, 10 k-points, spin-polarised): 10 to 35 s each on 4 vCPUs.", "PBEsol+U single point (24 atoms, 10 k-points, spin-polarised): 61 s on 16 vCPUs (AMD EPYC).", "PBEsol+U search for the lowest filling of the orbitals (24 atoms, 10 k-points, spin-polarised, light settings): 2.4 min on 4 vCPUs (AMD EPYC).", "r²SCAN single point with independent-particle optics, 2 runs (24 atoms, 120 k-points, spin-polarised): 1.8 min (1 k-point for the optics, 111 empty bands) and 2.2 h (165 empty bands, k·p interpolation between the k-points) on 16 vCPUs (Intel Xeon).", "Together these used 50 vCPU-hours."]}}